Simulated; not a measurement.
{"formula": "Ta3ReRu", "space_group": "P4/mmm", "property": "electric field gradients and quadrupole couplings", "method": {"name": "r²SCAN", "program": "dft", "known_error": "In our tests on 74 crystals, none a known magnet or with a U, 83 quadrupole couplings lay typically 10% from the measured ones, but small ones can be far off, and in four salts with nearly degenerate d orbitals Fe's Mössbauer splittings were mostly 1.6 to 3 times too large."}, "notes": ["The gradients are for atoms at rest. Vzz is the tensor's principal value of largest size. A coupling is the size of eQVzz/h, for the isotope's tabulated quadrupole moment Q (Stone, IAEA, INDC(NDS)-0833, 2021). A site's number counts its element's sites in the structure's order. The gradients are calculated with harder PAW data than usual, which can change the gradients at elements other than Re by about a tenth.", "Spin–orbit coupling is left out, which can move the gradients at and beside Ta and Re. In our tests it moved some heavy elements' by next to nothing, and Bi's in Bi₂Se₃ by over half.", "The gradients are those of the magnetic state, whose order, uneven filling of the orbitals or slight distortion can give a site a gradient or an asymmetry that the structure's symmetry forbids. Where it makes a site's atoms differ, the largest is given. An NQR line leaves out the hyperfine field of that order, which would split it.", "The remaining notes are on the crystal's structure and ground state.", "The magnetic orders were compared without spin–orbit coupling, which is strong on Ru, and can change which is lowest."], "caution": "Some of these results are doubtful; see the notes after them.", "values": {"sites": {"Ta1": {"Vzz_1e21_V_per_m2": 2.61, "asymmetry": 0.0, "isotope": "181Ta", "quadrupole_coupling_size_MHz": 200, "highest_NQR_line_MHz": 42.8}, "Ta2": {"Vzz_1e21_V_per_m2": 16.2, "asymmetry": 0.0, "isotope": "181Ta", "quadrupole_coupling_size_MHz": 1244, "highest_NQR_line_MHz": 267}, "Ta3": {"Vzz_1e21_V_per_m2": null}, "Ta4": {"Vzz_1e21_V_per_m2": 2.66, "asymmetry": 0.0, "isotope": "181Ta", "quadrupole_coupling_size_MHz": 204, "highest_NQR_line_MHz": 43.7}, "Re": {"Vzz_1e21_V_per_m2": -3.01, "asymmetry": 0.0, "Vzz_axis": "along c", "isotope": "187Re", "quadrupole_coupling_size_MHz": 141, "highest_NQR_line_MHz": 42.3}, "Ru": {"Vzz_1e21_V_per_m2": -4.11, "asymmetry": 0.0, "isotope": "101Ru", "quadrupole_coupling_size_MHz": 45.7, "highest_NQR_line_MHz": 13.7}}}, "structure": {"cell": {"a": 3.191, "c": 16.071}, "sites": [["Ta", "1a", 0, 0, 0], ["Ta", "1d", 0.5, 0.5, 0.5], ["Ta", "2g", 0, 0, 0.196], ["Ta", "2g", 0, 0, 0.3925], ["Re", "2h", 0.5, 0.5, 0.292], ["Ru", "2h", 0.5, 0.5, 0.0963]], "relaxed_in": "r²SCAN", "starting_structure": "a calculated one, made by putting other elements into a structure from the Materials Project or the Crystallography Open Database and relaxing it with the learned potential PET-OMat"}, "ground_state": {"method": "r²SCAN", "program": "dft", "energy_above_hull_meV_per_atom": 56, "magnetic_order": "ferromagnetic", "kind_of_order_is_decided_in_this_method": false}, "notes_on_the_results": {"notes": ["In 10²¹ V/m², Vzz comes out as +0.54 (asymmetry 0.00) at Ta3. That isn't given as a value, since it changes much with the k-points.", "At Re, a coarser mesh of k-points changes the gradient by 6%.", "By Löwdin's projections, Re's d orbitals hold 6.05 electrons, and dxy + dx²−y² − (dxz + dyz)/2 − dz² is −0.04, with z along the axis of Vzz. These counts move charge from anions to cations, so they compare only between sites with like neighbours, and to about 0.03 electron. A positive imbalance makes Vzz more positive, but uneven p orbitals, which aren't counted, often outweigh it.", "At Ta1, Ta2, Ta4 and Ru, a coarser mesh of k-points may change the gradient by up to a quarter, or by 0.04 × 10²¹ V/m² where it is small.", "The remaining notes are on the crystal's structure and ground state.", "The magnetic order is undecided, since the lowest states are too close to rank with confidence. DFT often gives a metal weak moments that the real one lacks, so this one's may not be real."]}, "run_times": {"this_property": ["r²SCAN single point with electric field gradients, 2 runs (10 atoms, spin-polarised, 800 eV cutoff): 2.1 min (1,176 k-points) and 4.7 min (2,592 k-points) on 16 vCPUs (Intel Xeon).", "r²SCAN single point (10 atoms, 512 k-points, spin-polarised): 98 s on 4 vCPUs (Intel Xeon).", "Together these used 1.9 vCPU-hours."]}}